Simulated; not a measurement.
{"formula": "Cd3BeTe4", "space_group": "I-42m", "property": "Seebeck coefficient against doping and temperature", "of": {"carriers": "holes"}, "method": {"name": "Boltzmann equation at a constant relaxation time, on r²SCAN's bands with spin–orbit coupling and without rVV10", "program": "The DFT code and BoltzTraP2 26.3.1"}, "notes": ["BoltzTraP2 interpolated the bands from 120 k-points that symmetry leaves distinct, and misses further points near the edges by about 1 meV.", "Each mass is that of one parabolic band with as many holes and the same conductivity or Seebeck coefficient.", "The values without an axis are for grains of all orientations side by side.", "While one sign of carrier conducts, the coefficient depends on how the relaxation time changes with energy, and not on its length. The second set of values has scattering in proportion to the density of states, which in doped crystals missed measurements by more, nearly always falling short, and sometimes had the wrong sign.", "The highest power factor is sought among the dopings of 10¹⁷ to 10²¹ per cm³ that give the coefficient the carriers' own sign, and leave the Fermi level within 0.5 eV of the gap.", "Doping only moves the Fermi level in the static crystal's bands, which is crude at 10²¹ per cm³. Phonon drag and polarons are left out, and whether the crystal can be so doped or so heated isn't calculated.", "The remaining notes are on the crystal's structure and ground state.", "The gap in r²SCAN+rVV10 is typically 20 to 30% too narrow, by our tests.", "With spin–orbit coupling a gap in r²SCAN+rVV10 is usually too narrow, so it needn't be nearer the real one than the gap without."], "caution": "Some of these results are doubtful; see the notes after them.", "structure": {"cell": {"a": 6.305, "c": 12.496}, "sites": [["Cd", "2a", 0, 0, 0], ["Cd", "4d", 0, 0.5, 0.25], ["Be", "2b", 0, 0, 0.5], ["Te", "8i", 0.2248, 0.2248, 0.3857]], "relaxed_in": "r²SCAN+rVV10", "starting_structure": "a calculated one from the Alexandria database"}, "values": {"net_doping_per_cm3": [1e+18, 1e+19, 1e+20, 1e+21], "seebeck_coefficient_microvolt_per_K": {"300 K": [446, 263, 113, 32], "600 K": [565, 369, 188, 65], "900 K": [628, 430, 240, 94]}, "seebeck_coefficient_with_scattering_by_density_of_states_microvolt_per_K": {"300 K": [322, 155, 68, 6], "600 K": [468, 277, 122, 18], "900 K": [541, 346, 167, 33]}, "seebeck_coefficient_by_axis_microvolt_per_K": {"a": {"300 K": [438, 257, 114, 32], "600 K": [563, 368, 188, 64], "900 K": [627, 430, 240, 92]}, "c": {"300 K": [463, 274, 113, 32], "600 K": [568, 371, 187, 66], "900 K": [628, 431, 241, 96]}}, "conductivity_over_relaxation_time_1e18_per_ohm_m_s": {"300 K": [0.051, 0.49, 4.6, 36], "600 K": [0.046, 0.45, 4.4, 35], "900 K": [0.042, 0.42, 4.1, 34]}, "conductivity_over_relaxation_time_by_axis_1e18_per_ohm_m_s": {"a": {"300 K": [0.051, 0.49, 4.5, 35], "600 K": [0.045, 0.44, 4.3, 35], "900 K": [0.041, 0.41, 4.0, 33]}, "c": {"300 K": [0.049, 0.49, 4.9, 37], "600 K": [0.047, 0.47, 4.6, 37], "900 K": [0.044, 0.44, 4.3, 35]}}, "undoped_seebeck_coefficient_microvolt_per_K": {"900 K": -499}, "undoped_seebeck_coefficient_with_scattering_by_density_of_states_microvolt_per_K": {"900 K": -812}, "undoped_seebeck_coefficient_by_axis_microvolt_per_K": {"a": {"900 K": -521}, "c": {"900 K": -451}}, "undoped_conductivity_over_relaxation_time_1e18_per_ohm_m_s": {"900 K": 0.00046}, "undoped_conductivity_over_relaxation_time_by_axis_1e18_per_ohm_m_s": {"a": {"900 K": 0.00047}, "c": {"900 K": 0.00043}}, "undoped_carriers_of_each_sign_per_cm3": {"900 K": 2200000000000000.0}, "fermi_level_below_the_valence_band_top_eV": {"300 K": [-0.06, 0.01, 0.11, 0.37], "600 K": [-0.19, -0.07, 0.08, 0.36], "900 K": [-0.35, -0.17, 0.03, 0.34]}, "conductivity_mass_in_electron_masses": {"300 K": [0.56, 0.58, 0.61, 0.78], "600 K": [0.62, 0.62, 0.64, 0.8], "900 K": [0.67, 0.67, 0.69, 0.84]}, "seebeck_mass_in_electron_masses": {"300 K": [0.69, 0.75, 0.9, 1.1], "600 K": [0.87, 0.88, 0.93, 1.1], "900 K": [0.94, 0.95, 0.97, 1.1]}, "highest_power_factor_over_relaxation_time_1e10_W_per_m_K2_s": {"300 K": 5.9, "600 K": 17, "900 K": 31}, "doping_at_that_power_factor_per_cm3": {"300 K": 1e+20, "600 K": 2e+20, "900 K": 5e+20}, "seebeck_coefficient_at_that_power_factor_microvolt_per_K": {"300 K": 115, "600 K": 129, "900 K": 131}, "gap_of_these_bands_eV": 1.45}, "ground_state": {"method": "r²SCAN+rVV10", "program": "dft", "energy_above_hull_meV_per_atom": 15, "magnetic_order": "none"}, "notes_on_the_results": {"notes": ["The bands have a gap of 1.45 eV, against a gap of 1.72 eV without spin–orbit coupling.", "Within 0.3 eV of their top, the valence bands have maxima at Γ (one valley) and at Γ (one valley, 0.05 eV lower).", "The undoped values hang on the gap, and the coefficient above all on the assumption that electrons and holes have the same relaxation time. At 900 K they hold only for a perfect crystal, since a real one's defects can outnumber so few carriers. At 900 K the coefficient can be tens of μV/K off, since the sums count no state over 18 kT from the Fermi level. At 300 and 600 K the gap is too wide for the sums to give them."], "on_the_method": {"known_error": "In our only tests with gaps over 1 eV in r²SCAN, on three oxides and TiCoSb, whose gaps reach 2.2 eV, it fell short of all 14 measured coefficients, typically by a third."}}, "run_times": {"this_property": ["r²SCAN single point, 2 runs (8 atoms): 8 s (36 k-points) and 11 s (147 k-points) on 4 vCPUs (AMD EPYC).", "r²SCAN single point with band energies, 2 runs (8 atoms, 36 k-points): 7 s (bands at 3 k-points) and 16 s (bands at 39 k-points) on 4 vCPUs (AMD EPYC).", "r²SCAN+SOC single point with band energies, 4 runs (8 atoms, 36 k-points): from 15 s (bands at 17 k-points) to 35 s (bands at 69 k-points) on 16 vCPUs (AMD EPYC), summing to 92 s.", "BoltzTraP2, band interpolation and Boltzmann transport (8 atoms, 12 bands, 120 irreducible k-points): 5 s on 4 vCPUs (AMD EPYC).", "BoltzTraP2, band interpolation and search for valleys (8 atoms, 12 bands, 120 irreducible k-points): 5 s on 4 vCPUs (AMD EPYC).", "Together these used 28 vCPU-minutes."]}}